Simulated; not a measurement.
{"material": "amorphous SiO₂/largely crystalline HfO₂ with an oxide layer of 75% Po and 25% Lu", "family": "dipole layers between amorphous silica and largely crystalline hafnia", "design": {"dopant": "Lu", "codopant": "Po", "share": 75}, "added_cations_1e14_per_cm2": {"Lu": 1.81, "Po": 5.44}, "method": "Learned potentials made this structure. NEP89 quenched the two films, and PET-MAD relaxed them, and then, with every mass set to 25 u, melted the middle of the stack at 5000 K, held it at 3200 K for 4.5 ps, cooled it to 1400 K in 9 ps and then to 100 K, and relaxed it. r²SCAN at 500 eV (PAW, Γ point, dipole correction) then relaxed it for up to 12 steps, towards 0.12 eV/Å. Atoms tagged 0 stayed where the potentials put them, and those tagged 2 moved as one body. The undoped stacks' and crystalline oxides' values were calculated beforehand in the DFT code, with the same PAW files. A threshold shift is the vacuum step of a blank, which is the same stack with a layer of HfO₂, less this stack's.", "check_against_measurements": "This method missed its check: for six elements, differences between mean shifts were 0.32 V off, where 0.25 was allowed and predicting no change gives 0.44. That supports a large change's direction, and not its size. The other quantities are unchecked. No measured shift was compared for Lu. No measured shift was compared for Po.", "limits": "There is no silicon channel, gate metal or fixed charge, and the layer was put at the interface by hand. The potentials have no explicit long-range electrostatics. PET-MAD's energies favour large dipoles more than r²SCAN's do, so it probably exaggerates differences between layers. The slab's free faces can set its gap. The melt's height is fixed by an assumed volume for each oxide, which the added thickness mostly repeats.", "note": "This is one small glass. Its step scatters from glass to glass by 0.6 to 1.2 V, depending on the layer, so only the mean of many is a prediction. A state's shares are as the DFT code divides it among the atoms, and another division would give other shares.", "zero_of_the_shifts": "The blank only adds HfO₂ to HfO₂, which should shift nothing, yet its vacuum step lies 0.26 ± 0.05 V from that of the stack with no layer, for an unknown cause. So the zero of these shifts is unsure by about that much, and those from the blank were mostly more negative than the measured ones.", "threshold_shift_of_all_cells_V": {"mean": -0.796, "standard_error": 0.071, "cells": 125, "mean_from_the_stack_with_no_layer": -0.527}, "r2SCAN": {"vacuum_step_hafnia_less_silica_eV": -0.85, "slab_gap_eV": 2.933, "highest_filled_state_shares": {"Si": 0.0, "O": 0.92, "Hf": 0.04, "Po": 0.04, "Lu": 0.01}, "lowest_empty_state_shares": {"Si": 0.0, "O": 0.45, "Hf": 0.06, "Po": 0.48, "Lu": 0.01}, "threshold_shift_V": 0.229, "largest_force_left_eV_per_angstrom": 0.058, "dopants": {"Lu": {"effective_coordination_number": 6.19, "oxygen_bond_angstrom": 2.233, "share_of_its_oxygens_on_Si": 0.23, "share_of_its_oxygens_on_Hf": 0.69}, "Po": {"effective_coordination_number": 4.26, "oxygen_bond_angstrom": 2.137, "share_of_its_oxygens_on_Si": 0.39, "share_of_its_oxygens_on_Hf": 0.48}}, "Si_O_Si_bridges": 42, "oxygens_on_one_Si": 13, "O_O_bonds": 0}, "structure_from_the_learned_potentials": {"cell_angstrom": [10.5, 10.5, 30.0], "elements": "Si O O Si Si O O O O Si O O O Si O Si O Si O O O O Si O Si Si Si Si O O Si O O O Si Si Si Si O O O O Si O O O Si O O O O O O O O Si O O O O O O O O O Si O Si O Si O Si O O O Hf O O Hf O Hf Hf Hf O O Hf Hf O Hf O O O Hf O Hf O O O O O Hf Hf O O Hf O Hf O O O O O O Hf Hf O O Hf O O O O O Hf O Hf O O O Hf O Hf O O O Hf Hf O O Hf O O O O Po Po O Po O Lu Po Lu O Po O O O O O Po O O O O O O O", "tags": "01111010111010101101110001110011001101001000010100111111110111100010000121221121212121122221121111212221221111211112212212112222221221121211212111111111111111111111111", "positions_angstrom": [[6.169, 8.598, 8.69], [1.168, 9.97, 11.864], [9.98, 3.198, 9.851], [0.174, 8.734, 11.568], [8.207, 4.557, 13.183], [3.147, 6.063, 6.93], [2.785, 5.515, 11.201], [7.966, 6.501, 6.187], [5.421, 8.101, 10.075], [8.018, 7.563, 12.323], [4.261, 1.695, 15.29], [3.481, 0.656, 8.35], [0.49, 1.785, 15.104], [1.668, 5.991, 7.621], [6.57, 8.326, 12.455], [1.436, 3.488, 6.321], [2.536, 10.166, 13.995], [2.72, 10.146, 12.384], [7.749, 8.847, 8.881], [1.405, 3.148, 11.779], [5.312, 1.13, 10.361], [1.232, 7.514, 11.656], [9.06, 3.06, 6.667], [9.16, 4.525, 7.311], [2.323, 1.757, 8.538], [0.043, 3.879, 11.181], [9.689, 4.604, 15.789], [1.547, 6.308, 10.64], [2.502, 4.258, 5.308], [5.231, 5.897, 5.53], [8.825, 7.882, 9.55], [6.409, 0.745, 12.919], [0.892, 1.212, 9.059], [1.892, 6.64, 9.1], [5.139, 7.979, 11.683], [3.644, 1.317, 16.904], [6.396, 6.218, 6.674], [2.279, 9.433, 15.41], [6.425, 4.864, 7.612], [9.197, 1.808, 7.7], [6.934, 3.773, 12.596], [5.918, 7.503, 7.53], [6.14, 3.351, 7.034], [2.119, 2.193, 6.985], [5.834, 2.175, 8.104], [2.908, 2.772, 9.669], [3.899, 4.96, 5.958], [3.897, 9.04, 12.026], [10.445, 3.09, 5.727], [4.702, 3.563, 6.285], [7.809, 9.068, 15.369], [3.192, 5.026, 13.894], [0.244, 5.388, 10.7], [9.503, 3.931, 12.401], [4.837, 6.45, 12.221], [2.922, 2.654, 11.291], [4.098, 3.587, 11.931], [8.832, 0.955, 10.206], [7.493, 2.953, 6.152], [7.568, 1.321, 15.344], [8.153, 7.097, 10.787], [10.1, 8.74, 10.054], [5.685, 8.722, 17.123], [9.209, 6.753, 8.518], [0.376, 6.528, 6.7], [5.028, 0.92, 8.769], [5.224, 0.727, 17.203], [9.854, 1.72, 9.183], [5.696, 10.062, 8.269], [9.309, 6.097, 7.07], [1.32, 4.409, 7.681], [3.796, 5.179, 12.418], [7.428, 10.167, 22.874], [9.36, 8.831, 20.849], [2.174, 2.431, 24.64], [5.678, 3.803, 23.164], [9.082, 6.287, 20.718], [9.312, 8.326, 17.77], [3.93, 6.386, 24.267], [2.186, 8.806, 21.07], [2.178, 3.801, 23.167], [7.293, 7.326, 20.618], [9.177, 9.053, 23.167], [5.406, 0.933, 20.315], [5.681, 5.241, 24.69], [5.756, 9.938, 18.883], [0.46, 7.448, 20.542], [7.426, 7.641, 22.683], [0.43, 6.388, 24.267], [0.425, 7.64, 22.682], [9.178, 7.682, 24.64], [5.632, 8.839, 20.96], [4.15, 7.397, 17.125], [5.68, 10.491, 24.69], [2.231, 4.966, 19.115], [9.357, 8.545, 12.576], [7.332, 3.346, 19.098], [7.259, 6.005, 18.727], [2.175, 7.681, 24.642], [3.338, 8.242, 15.543], [2.177, 9.052, 23.168], [7.43, 6.388, 24.266], [3.923, 7.64, 22.684], [7.303, 8.61, 19.056], [0.428, 1.138, 24.265], [0.428, 10.165, 22.876], [2.249, 10.088, 19.432], [4.354, 6.136, 18.862], [0.507, 0.647, 19.038], [9.15, 1.071, 20.644], [0.424, 2.389, 22.68], [8.513, 4.263, 14.742], [9.53, 0.37, 17.07], [0.479, 2.099, 20.625], [7.216, 1.963, 20.541], [9.178, 10.491, 24.69], [3.921, 2.389, 22.681], [9.136, 10.011, 19.08], [0.43, 4.917, 22.877], [2.179, 10.49, 24.691], [2.189, 3.599, 21.032], [5.675, 2.432, 24.636], [3.858, 3.702, 18.992], [4.092, 7.39, 20.627], [2.181, 5.24, 24.692], [3.928, 1.138, 24.265], [9.175, 2.432, 24.636], [3.928, 4.916, 22.877], [5.676, 7.682, 24.638], [9.178, 3.803, 23.164], [7.449, 0.58, 18.916], [7.429, 1.139, 24.263], [3.927, 10.165, 22.877], [9.503, 6.158, 16.317], [2.292, 6.34, 17.416], [5.677, 9.053, 23.166], [3.886, 2.342, 20.528], [7.423, 2.392, 22.68], [5.636, 3.322, 21.11], [0.456, 7.364, 17.175], [9.179, 5.241, 24.69], [3.852, 8.75, 18.932], [7.429, 4.918, 22.874], [2.29, 6.298, 20.596], [7.003, 1.871, 11.402], [5.855, 0.284, 15.045], [3.323, 1.193, 18.606], [9.093, 4.68, 19.275], [0.755, 3.39, 19.007], [0.439, 2.022, 17.259], [2.083, 3.113, 14.606], [7.501, 7.574, 16.929], [0.365, 6.068, 18.94], [9.231, 0.026, 15.121], [2.549, 0.04, 16.608], [0.737, 4.552, 15.207], [0.795, 8.815, 15.698], [3.088, 1.151, 11.894], [5.699, 6.279, 20.991], [5.7, 4.665, 18.15], [9.514, 3.594, 17.024], [2.239, 0.997, 20.903], [0.983, 8.564, 18.866], [2.566, 2.702, 16.684], [5.628, 6.14, 16.554], [9.308, 3.545, 21.025], [8.092, 6.197, 13.178]]}, "structure_after_r2SCAN": {"cell_angstrom": [10.5, 10.5, 30.0], "elements": "Si O O Si Si O O O O Si O O O Si O Si O Si O O O O Si O Si Si Si Si O O Si O O O Si Si Si Si O O O O Si O O O Si O O O O O O O O Si O O O O O O O O O Si O Si O Si O Si O O O Hf O O Hf O Hf Hf Hf O O Hf Hf O Hf O O O Hf O Hf O O O O O Hf Hf O O Hf O Hf O O O O O O Hf Hf O O Hf O O O O O Hf O Hf O O O Hf O Hf O O O Hf Hf O O Hf O O O O Po Po O Po O Lu Po Lu O Po O O O O O Po O O O O O O O", "tags": "01111010111010101101110001110011001101001000010100111111110111100010000121221121212121122221121111212221221111211112212212112222221221121211212111111111111111111111111", "positions_angstrom": [[6.169, 8.598, 8.69], [1.265, 9.98, 11.883], [10.035, 3.203, 9.836], [0.25, 8.764, 11.535], [8.338, 4.569, 13.243], [3.147, 6.063, 6.93], [2.871, 5.567, 11.231], [7.966, 6.501, 6.187], [5.477, 8.106, 10.075], [8.122, 7.588, 12.335], [4.742, 1.676, 15.108], [3.481, 0.656, 8.35], [0.922, 1.92, 15.002], [1.668, 5.991, 7.621], [6.669, 8.351, 12.486], [1.436, 3.488, 6.321], [2.811, 10.359, 13.916], [2.846, 10.195, 12.316], [7.749, 8.847, 8.881], [1.499, 3.176, 11.744], [5.387, 1.132, 10.347], [1.3, 7.546, 11.622], [9.06, 3.06, 6.667], [9.16, 4.525, 7.311], [2.323, 1.757, 8.538], [0.106, 3.871, 11.173], [10.16, 4.705, 15.668], [1.611, 6.314, 10.65], [2.502, 4.258, 5.308], [5.231, 5.897, 5.53], [8.856, 7.909, 9.539], [6.873, 0.744, 12.796], [0.892, 1.212, 9.059], [1.892, 6.64, 9.1], [5.256, 8.013, 11.678], [4.167, 1.47, 16.751], [6.396, 6.218, 6.674], [2.811, 9.597, 15.337], [6.425, 4.864, 7.612], [9.197, 1.808, 7.7], [7.037, 3.778, 12.758], [5.918, 7.503, 7.53], [6.14, 3.351, 7.034], [2.119, 2.193, 6.985], [5.834, 2.175, 8.104], [2.932, 2.836, 9.589], [3.899, 4.96, 5.958], [3.994, 9.054, 11.99], [10.445, 3.09, 5.727], [4.702, 3.563, 6.285], [8.406, 9.173, 15.265], [3.561, 5.065, 13.871], [0.315, 5.391, 10.739], [9.552, 3.871, 12.372], [5.016, 6.457, 12.118], [2.993, 2.696, 11.202], [4.198, 3.608, 11.822], [8.817, 1.012, 10.232], [7.493, 2.953, 6.152], [8.0, 1.408, 15.271], [8.22, 7.127, 10.794], [10.141, 8.779, 10.027], [6.356, 8.882, 17.01], [9.209, 6.753, 8.518], [0.376, 6.528, 6.7], [5.028, 0.92, 8.769], [5.734, 0.833, 17.067], [9.854, 1.72, 9.183], [5.696, 10.062, 8.269], [9.309, 6.097, 7.07], [1.32, 4.409, 7.681], [3.988, 5.208, 12.343], [8.119, 10.403, 22.717], [10.056, 9.046, 20.706], [2.865, 2.667, 24.483], [6.369, 4.038, 23.008], [9.784, 6.481, 20.569], [9.989, 8.447, 17.696], [4.621, 6.622, 24.11], [2.864, 9.025, 20.921], [2.869, 4.037, 23.01], [7.988, 7.482, 20.484], [9.868, 9.289, 23.01], [6.021, 1.14, 20.144], [6.371, 5.477, 24.534], [6.402, 10.082, 18.794], [1.123, 7.627, 20.407], [8.117, 7.877, 22.526], [1.121, 6.624, 24.11], [1.116, 7.876, 22.526], [9.868, 7.918, 24.483], [6.298, 9.05, 20.782], [4.79, 7.566, 16.994], [6.37, 10.727, 24.533], [2.896, 5.117, 19.048], [9.457, 8.577, 12.549], [8.047, 3.518, 18.947], [7.934, 6.195, 18.645], [2.866, 7.917, 24.485], [4.08, 8.621, 15.436], [2.868, 9.288, 23.012], [8.12, 6.623, 24.109], [4.613, 7.876, 22.527], [7.976, 8.795, 18.933], [1.119, 1.374, 24.108], [1.119, 10.401, 22.72], [2.879, 10.262, 19.278], [4.973, 6.336, 18.762], [1.11, 0.764, 18.926], [9.769, 1.276, 20.498], [1.115, 2.625, 22.524], [8.855, 4.377, 14.773], [10.089, 0.5, 16.923], [1.099, 2.255, 20.497], [7.848, 2.165, 20.382], [9.869, 10.727, 24.534], [4.612, 2.625, 22.524], [9.737, 10.177, 18.946], [1.12, 5.153, 22.72], [2.869, 10.726, 24.534], [2.882, 3.849, 20.846], [6.366, 2.668, 24.479], [4.514, 3.871, 18.773], [4.747, 7.598, 20.49], [2.872, 5.475, 24.535], [4.619, 1.374, 24.108], [9.866, 2.668, 24.479], [4.619, 5.152, 22.72], [6.366, 7.918, 24.482], [9.869, 4.039, 23.008], [8.059, 0.763, 18.779], [8.12, 1.375, 24.106], [4.618, 10.401, 22.72], [10.052, 6.248, 16.253], [2.967, 6.514, 17.214], [6.368, 9.289, 23.009], [4.532, 2.539, 20.364], [8.114, 2.628, 22.523], [6.294, 3.554, 20.91], [1.09, 7.446, 17.068], [9.87, 5.477, 24.534], [4.494, 8.947, 18.771], [8.12, 5.154, 22.718], [2.956, 6.509, 20.477], [7.086, 1.992, 11.318], [6.327, 0.284, 15.009], [3.863, 1.425, 18.438], [9.802, 4.832, 19.11], [1.373, 3.527, 18.875], [1.065, 2.11, 17.156], [2.497, 3.203, 14.455], [8.17, 7.708, 16.846], [1.064, 6.176, 18.821], [9.68, 0.224, 14.997], [2.982, 0.236, 16.529], [1.118, 4.654, 14.902], [1.426, 8.821, 15.599], [3.158, 1.174, 11.73], [6.363, 6.487, 20.856], [6.37, 4.877, 18.117], [10.148, 3.707, 16.925], [2.888, 1.212, 20.748], [1.703, 8.669, 18.709], [3.115, 2.876, 16.473], [6.255, 6.278, 16.465], [10.028, 3.771, 20.874], [8.235, 6.218, 13.174]]}, "run_times": ["melt and quench of 2 cells with the learned potential PET-MAD, 64 runs (167 atoms): 2,198 to 5,566 s each on 4 vCPUs (AMD EPYC, Intel Xeon).", "r²SCAN relaxation, 126 runs (167 atoms): 464 to 2,508 s each on 16 vCPUs (AMD EPYC, Intel Xeon).", "HSE06 single point, 4 runs (167 atoms): 649 to 1,400 s each on 16 vCPUs (AMD EPYC, Intel Xeon)."]}